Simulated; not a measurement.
{"formula": "Ag2InGaS4", "space_group": "I-4", "property": "point defect", "of": {"defect": "Sn on In's site"}, "method": {"name": "r²SCAN supercell at one k-point, searched from several starting structures in PBEsol, corrected for its size, and set against HSE06's band edges", "program": "VASP 6.6.1, with our DFT code for the band edges and the permittivity, and pydefect 0.10.1 for the correction", "known_error": "Twenty donors' levels were 0.15 eV from measured ones on average, but the seven deeper than 0.1 eV were 0.4 off and the worst 1.4; formation energies were 0.5 eV off for Schottky and Frenkel pairs, nearly all in halides, and a like calculation of neutral oxygen vacancies was 0.8 eV off."}, "notes": ["Charges from +1 to −1 were calculated, in a supercell of 48 atoms whose images lie 10.7 Å apart. There, at one mean-value k-point, away from Γ, VASP relaxed ten defect structures with PBEsol, and then, with r²SCAN, the best at each charge that the defect held. A relaxation stops, often at its first step in the second functional, once it is predicted to gain under 4 meV more in the first or 8 meV in the second, and that gain is counted. One that runs out of steps may have up to 50 meV left. The size correction (after Kumagai and Oba) uses a static permittivity of 9.3 to 9.5 by axis.", "Only the nearest neighbours are listed, so longer bonds may be left out.", "The remaining notes are on the crystal's structure and ground state.", "r²SCAN puts Cu's and Ag's filled d levels too high, so such a compound's gap is typically 0.6 to 1.1 eV too narrow, and can close."], "caution": "Some of these results are doubtful; see the notes after them.", "structure": {"cell": {"a": 5.823, "c": 10.873}, "sites": [["Ag", "2a", 0, 0, 0], ["Ag", "2c", 0, 0.5, 0.25], ["In", "2b", 0, 0, 0.5], ["Ga", "2d", 0, 0.5, 0.75], ["S", "8g", 0.2244, 0.2653, 0.6316]], "relaxed_in": "r²SCAN", "starting_structure": "a calculated one from the Materials Project"}, "values": {"host_band_gap_eV": 1.83, "stable_charges": [1, 0], "further_charges_may_be_stable": true, "transition_levels": [{"charges": "+1/0", "above_valence_band_eV": null, "below_conduction_band_eV": null}], "formation_energy_with_fermi_level_at_valence_band_top_eV": {"+1": -0.63, "0": null, "-1": 2.72}, "formation_energy_with_fermi_level_in_mid_gap_eV": 0.29, "growth_for_these_energies": {"favours_the_defect": "most", "chemical_potentials_from_elements_at_0_K_eV": {"Sn": -0.33, "In": -1.0}, "in_equilibrium_with": ["elemental Ag", "solid AgInS₂ from the Materials Project", "solid AgInSnS₄ from the Materials Project"]}, "unpaired_electrons": {"+1": 0, "0": 1}}, "ground_state": {"method": "r²SCAN", "program": "our DFT code", "energy_above_hull_meV_per_atom": 0, "magnetic_order": "none"}, "notes_on_the_results": {"notes": ["Aligned by the mean electrostatic potential, HSE06's valence-band top lies 0.48 eV below r²SCAN's, and its conduction-band bottom 0.20 eV above r²SCAN's, whose gap is 1.15 eV with the supercell's settings. Unless it is said below, a deep level stays put while those edges move, so its depth changes by that edge's shift.", "It isn't known whether the defect can turn negative.", "At a charge of +1, it has 4 S at 2.43 Å, where In had 4 S at 2.48 Å. At a charge of 0 the defect has the localised electron. 26% of its orbital is on one Sn, with 50% in all on four S nearby. The Sn's 4 bonds to S, of 2.43 Å, lengthen by 0.16 Å.", "The following capture's numbers are only for information, and aren't settled, since the energy of one of its two charges isn't. At a charge of 0 the defect can capture a hole from the valence-band top, which frees 1.40 eV. The atoms then move, by 3.0 amu^½ Å in mass-weighted distance, and give 0.53 eV to phonons, so the emission peaks at 0.87 eV. Of that relaxation, 0.09 eV is the correction for the cell's size, mostly for the ions' polarisation beyond it. The motion and its forces are only those within the cell. By the forces that set off that motion, the phonons' mean energy is 31 meV, and so the Huang–Rhys factor is 17. That makes the band 0.30 eV wide at half its height in the cold, and 0.41 eV at 300 K. The two states' parabolas cross 0.36 eV up, which is the classical barrier to capture without light. Any error in HSE06's gap passes into these energies.", "At a charge of 0 the electron is loosely trapped. In our tests such ones came out up to 1.1 eV deeper than in HSE06, so that charge's energy and levels aren't settled.", "These numbers aren't settled, and are only for information. With the Fermi level at the valence-band top, the formation energy came out at 0.77 eV at a charge of 0. A localised carrier's energy is from an orbital of the distorted cell without it, and moves with its band edge from r²SCAN to HSE06. Counted from the valence-band top, the runs put the level (+1/0) at 1.40 eV.", "With the Fermi level less than 0.63 eV above the valence-band top its energy is below zero, so it would form until it had pushed the Fermi level back."]}, "run_times": {"this_property": ["Our DFT code, r²SCAN single point (8 atoms, 4×4×4 k-mesh): 6 s on 4 vCPUs (AMD EPYC).", "Our DFT code, HSE06 single point (8 atoms, 75 k-points): 30 s on 16 vCPUs (AMD EPYC).", "Our DFT code, r²SCAN single point with band energies (8 atoms, 5×5×5 k-mesh, bands at 4 k-points): 7 s on 4 vCPUs (AMD EPYC).", "Our DFT code, r²SCAN DFPT Γ-point phonons, permittivity and Born charges with their ground state (8 atoms, 128 k-points, 9×9×9 k-mesh for the density and further k-points of its own for the field's response): 80 s on 16 vCPUs (AMD EPYC).", "pydefect, finite-size charge corrections, 14 runs: 2 to 4 s each on 4 vCPUs, summing to 40 s.", "Its runs, timed or not, include those on the perfect crystal, and any on an element, but not those behind its hull of competing phases."]}}